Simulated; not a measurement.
{"formula": "RbF", "space_group": "Fm-3m", "property": "an insulator's band gap by Slater's half-occupation idea, a semilocal stand-in for GW", "method": {"name": "the DFT-1/2 method, starting from the crystal as relaxed in r²SCAN", "program": "VASP 6.6.1; Quantum ESPRESSO 7.5 for the free atoms' tabulated potentials", "run_in": "PBEsol-1/2", "in_general": "Ferreira, Marques and Teles's method (2008) adds to PBEsol the change in an atom's potential on losing half an electron, cut off to give the widest gap. It is self-consistent, without spin–orbit coupling. Against Tran and Blaha's measured gaps (2017), ours average 0.3 eV too wide for 32 semiconductors (at worst 1.0), and too narrow for five wide-gap oxides (0.5), seven wide-gap halides (1.0), and copper(I) oxide and halides (0.9). Quantum ESPRESSO's atomic code gives that change in the potential, and VASP the levels. Our own scripts trim the change, add it to the PAW data, choose the shells and radii, and find the band edges.", "caveats": ["Its base functional and its rule for d shells were kept here partly because the alternatives overshot measured gaps further, and this crystal may have been among those compared."]}, "caution": "Some of these results are doubtful; see the notes after them.", "structure": {"cell": {"a": 5.636}, "sites": [["Rb", "4a", 0, 0, 0], ["F", "4b", 0.5, 0.5, 0.5]], "relaxed_in": "r²SCAN", "starting_structure": "a measured one from the Crystallography Open Database"}, "values": {"band_gap_in_PBEsol-1/2_in_eV": 9.03, "excess_of_the_least_direct_gap_over_the_band_gap_in_PBEsol-1/2_in_eV": 0.33}, "notes_on_the_results": {"notes": ["Band gap in PBEsol-1/2, by VASP, on the structure that r²SCAN gave: 9.03 eV, indirect, from X to Γ. The least direct gap is 9.36 eV, at Γ.", "In plain PBEsol, the valence top's projection on the atoms' orbitals is 94% F p. Half an electron was taken from F 2p.", "The radius was scanned on a coarser k-mesh, where plain PBEsol gives a gap of 5.57 eV. With F 2p's potential cut off at 1.37, 1.61 and 1.88 Å, the gap is 8.87, 9.03 and 8.74 eV, so 1.57 Å was taken, at the peak of a curve through those.", "With the correction, Rb 4p holds 19% of the top on that mesh, short of the quarter from which a shell is corrected. Correcting it too would give 9.39 eV there, in place of 9.03. That threshold is only a convention, and a like crystal may fall on its other side.", "With the correction, the projection is 81% F p and 19% Rb p at the valence top, and 93% Rb s at the conduction bottom.", "Band gap in r²SCAN itself, by our DFT code in the ground state: 6.37 eV, indirect, from X to Γ."]}, "run_times": {"this_calculation": ["VASP, PBEsol-1/2 ground state and band-edge search, with the coarser runs that choose the correction (2 atoms, 6×6×6 k-mesh): 60 s on 16 vCPUs (AMD EPYC)."]}}